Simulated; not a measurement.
{"formula": "AgBiP2Se6", "space_group": "R-3", "property": "relaxed structure and ground state", "method": {"name": "LDA", "program": "dft", "in_general": "The crystal is relaxed with density functional theory in a plane-wave PAW code, using LDA, the local density approximation, with spin. DFT starts from a learned potential's guess (PET-MAD or PET-OMat) where that lies near the starting structure, and from the starting structure too where the guess goes far. A few collinear magnetic orders are tried wherever a moment survives, and the relaxation keeps the starting symmetry unless such an order lowers it. All this is at 0 K, for perfectly ordered crystals, without zero-point energy, spin–orbit coupling, a Hubbard U or long-range dispersion forces.", "caveats": ["Spin–orbit coupling, which is left out, may narrow or close this gap. In our tests on 266 insulators with bismuth, pooled over methods from PBE and r²SCAN to hybrids and G₀W₀, it took 0.45 eV off the gap in the median, and up to 1.7.", "Its PAW files were made for PBE, and in tests two programs' LDA formation energies typically differed by 0.01 eV per atom, and by 0.02 in oxides."]}, "structure": {"cell": {"a": 6.545, "c": 38.542}, "sites": [["Ag", "6c", 0, 0, 0.0974], ["Bi", "6c", 0, 0, 0.4116], ["P", "6c", 0, 0, 0.2216], ["P", "6c", 0, 0, 0.2801], ["Se", "18f", 0.0161, 0.3925, 0.6276], ["Se", "18f", 0.0044, 0.6435, 0.8698]], "relaxed_in": "LDA", "starting_structure": "a measured one from the Crystallography Open Database", "before_relaxation": {"space_group": "R-3", "cell": {"a": 6.652, "c": 39.615}, "sites": [["Ag", "6c", 0, 0, 0.0944], ["Bi", "6c", 0, 0, 0.412], ["P", "6c", 0, 0, 0.2221], ["P", "6c", 0, 0, 0.279], ["Se", "18f", 0.0012, 0.3761, 0.6278], ["Se", "18f", 0.0098, 0.6437, 0.8712]]}}, "values": {"volume_Å3_per_atom": 23.83, "density_g_per_cm3": 5.94, "formation_energy_eV_per_atom": -0.152, "band_gap_eV": 1.09, "least_direct_gap_eV": 1.27, "magnetic_order": "none"}, "measured": ["Measured at an unlisted temperature: a = 6.652 Å and c = 39.615 Å (Gave et al., Inorganic Chemistry, 2005; COD 4327327). The relaxed volume is 5.8% smaller. In the measured cell, the relaxed fractional coordinates put every atom within 0.12 Å of its measured place."], "notes_on_the_results": {"notes": ["Relaxed AgBiP₂Se₆: space group R-3, 20 atoms in the primitive cell, 23.83 Å³ per atom, 5.94 g/cm³", "Neighbours: Ag has 6 Se (3 at 2.67 and 3 at 2.98 Å) [AgSe₆ octahedron, uneven bonds, angles 69 to 99°]. Bi has 6 Se (3 at 2.92 and 3 at 2.94 Å) [BiSe₆ octahedron, angles 78 to 96°]. P1 has 3 Se at 2.20 Å and 1 P at 2.25 Å. P2 has 3 Se at 2.19 Å and 1 P at 2.25 Å. Se1 has 1 P at 2.19 Å, 1 Bi at 2.94 Å and 1 Ag at 2.98 Å. Se2 has 1 P at 2.20 Å, 1 Ag at 2.67 Å and 1 Bi at 2.92 Å. The shortest Ag–Bi distance is 3.85 Å.", "The strongest bonds, judged by their lengths, form layers, and the shortest contact between those is Se–Se at 3.52 Å.", "DFT ends in this structure both from the starting structure and from a learned potential's guess.", "Formation energy: −0.152 eV per atom, from fcc Ag (space group Fm-3m), rhombohedral Bi (space group R-3m), black P (space group Cmce; measured enthalpies usually start from red P or else from white P, which lies higher) and trigonal Se (space group P3_121).", "Magnetism: no moments survive from a start with parallel spins.", "Band gap (LDA): 1.09 eV, indirect, from a point near k = (0.24, −0.1, 0.08) to Γ. At their nearest, the two edges' k-points lie 0.23 Å⁻¹ apart. The least direct gap is 1.27 eV, at Γ. Spin–orbit coupling, which is left out, may narrow or close this gap. In our tests on 266 insulators with bismuth, pooled over methods from PBE and r²SCAN to hybrids and G₀W₀, it took 0.45 eV off the gap in the median, and up to 1.7. Here k is in the reciprocal axes of the conventional cell."]}, "run_times": {"this_calculation": ["LDA single point, 2 runs (20 atoms, 25 k-points, spin-polarised): 12 s each on 4 vCPUs (AMD EPYC).", "LDA relaxation, 3 runs (20 atoms): from 8 s (25 k-points, 2 steps) to 24 s (25 k-points, 10 steps) on 4 vCPUs (AMD EPYC), summing to 47 s.", "LDA relaxation (20 atoms, 98 k-points, 2 steps): 6 s on 16 vCPUs (AMD EPYC).", "LDA single point with band energies (20 atoms, 25 k-points, bands at 51 k-points): 8 s on 16 vCPUs (AMD EPYC).", "LDA single point with band energies (20 atoms, 25 k-points, bands at 18 k-points): 12 s on 4 vCPUs (AMD EPYC).", "Together these used 9.3 vCPU-minutes."]}}